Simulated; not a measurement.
{"formula": "Ti4NiRu", "space_group": "P4/mmm", "property": "plasma frequency and Fermi velocity", "method": {"name": "r²SCAN", "program": "The DFT code and BoltzTraP2 26.3.1", "known_error": "In our tests on 28 metals, its plasma frequencies missed the measured ones by 13% in the median and were mostly too high, most of all in the magnets Fe and FeSn, at 1.7 and 2.6 times the measured."}, "notes": ["BoltzTraP2 interpolated the bands from 216 irreducible k-points. The sums over the Fermi surface are at 300 K, without spin–orbit coupling. The plasma frequency is Drude's, unscreened. All electrons are taken to have one mean free path λ, which isn't calculated. Correlations that make electrons heavier are left out."], "structure": {"cell": {"a": 3.044, "c": 9.584}, "sites": [["Ti", "2g", 0, 0, 0.3407], ["Ti", "2h", 0.5, 0.5, 0.1553], ["Ni", "1a", 0, 0, 0], ["Ru", "1d", 0.5, 0.5, 0.5]], "relaxed_in": "r²SCAN", "starting_structure": "a calculated one from the Alexandria database"}, "values": {"plasma_frequency_eV": 4.05, "rms_fermi_velocity_1e5_m_per_s": 3.5, "resistivity_times_mean_free_path_1e-16_ohm_m2": 11.1, "lowest_plasma_frequency_eV": 2.94, "highest_plasma_frequency_eV": 4.5, "resistivity_times_mean_free_path_along_best_axis_1e-16_ohm_m2": 9.13, "resistivity_times_mean_free_path_along_worst_axis_1e-16_ohm_m2": 19.2}, "ground_state": {"method": "r²SCAN", "program": "dft", "energy_above_hull_meV_per_atom": 17, "magnetic_order": "none"}, "notes_on_the_results": {"notes": ["The plasma frequency is 4.50 eV in the ab plane and 2.94 along c, with a root mean square of 4.05. On their own k-mesh, these sums have 0.75 states per eV and atom at the Fermi level.", "The resistivity times λ is 9.13 × 10⁻¹⁶ Ω m² in the ab plane and 19.2 along c, with a harmonic mean of 11.1."]}, "run_times": {"this_property": ["r²SCAN single point with band energies, 3 runs (6 atoms, 486 k-points): from 11 s (bands at 98 k-points) to 20 s (bands at 320 k-points) on 4 vCPUs (AMD EPYC), summing to 47 s.", "BoltzTraP2, band interpolation and Boltzmann transport, 2 runs (6 atoms, 7 bands): 4 s (98 irreducible k-points) and 4 s (216 irreducible k-points) on 4 vCPUs (AMD EPYC).", "Together these used 3.7 vCPU-minutes."]}}